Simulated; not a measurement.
{"formula": "Tl3CuTe2Se6", "space_group": "C2/m", "property": "plasma frequency and Fermi velocity", "method": {"name": "r²SCAN+rVV10", "program": "The DFT code and BoltzTraP2 26.3.1", "known_error": "In our tests on 28 metals, its plasma frequencies missed the measured ones by 13% in the median and were mostly too high, most of all in the magnets Fe and FeSn, at 1.7 and 2.6 times the measured."}, "notes": ["BoltzTraP2 interpolated the bands from 1411 irreducible k-points. The sums over the Fermi surface are at 300 K, without spin–orbit coupling. The plasma frequency is Drude's, unscreened. All electrons are taken to have one mean free path λ, which isn't calculated. Correlations that make electrons heavier are left out.", "The remaining notes are on the crystal's structure and ground state.", "r²SCAN+rVV10 puts Cu's and Ag's filled d levels too high, so such a compound's gap is typically 0.6 to 1.1 eV too narrow, and can close."], "caution": "Some of these results are doubtful; see the notes after them.", "structure": {"cell": {"a": 7.027, "b": 12.141, "c": 7.715, "beta": 107.57}, "sites": [["Tl", "2a", 0, 0, 0], ["Tl", "4g", 0, 0.3282, 0], ["Cu", "2d", 0, 0.5, 0.5], ["Te", "4h", 0, 0.1652, 0.5], ["Se", "4i", 0.2532, 0, 0.7021], ["Se", "8j", 0.2244, 0.3431, 0.7043]], "relaxed_in": "r²SCAN+rVV10", "starting_structure": "a calculated one from the Alexandria database"}, "values": {"plasma_frequency_eV": 0.79, "rms_fermi_velocity_1e5_m_per_s": 3.33, "resistivity_times_mean_free_path_1e-16_ohm_m2": 287, "lowest_plasma_frequency_eV": 0.69, "highest_plasma_frequency_eV": 0.88, "resistivity_times_mean_free_path_along_best_axis_1e-16_ohm_m2": 234, "resistivity_times_mean_free_path_along_worst_axis_1e-16_ohm_m2": 331}, "ground_state": {"method": "r²SCAN+rVV10", "program": "dft", "energy_above_hull_meV_per_atom": 61, "magnetic_order": "none"}, "notes_on_the_results": {"notes": ["The plasma frequency is 0.88 eV normal to the bc plane, 0.78 along b and 0.69 along c, with a root mean square of 0.79. On their own k-mesh, these sums have 0.056 states per eV and atom at the Fermi level.", "The resistivity times λ is 234 × 10⁻¹⁶ Ω m² at 14° from the normal to the bc plane, 316 along b and 331 at 14° from c, with a harmonic mean of 287.", "In this method it has few carriers, whose number rests on a slight overlap of the bands, so these figures are only rough."]}, "run_times": {"this_property": ["r²SCAN+rVV10 single point with band energies, 7 runs (12 atoms, 180 k-points): from 20 s (bands at 77 k-points) to 72 s (bands at 1,411 k-points) on 16 vCPUs (Intel Xeon), summing to 5.2 min.", "BoltzTraP2, band interpolation and Boltzmann transport, 4 runs (12 atoms): from 3 s (6 bands, 77 irreducible k-points) to 8 s (6 bands, 1,411 irreducible k-points) on 4 vCPUs (Intel Xeon), summing to 17 s.", "Together these used 84 vCPU-minutes."]}}